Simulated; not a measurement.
{"property": "capture of carriers at a defect's level", "host": "β-Si₃N₄", "formula": "Si3N4", "space_group": "P6_3/m", "defect": "Hf on a site of Si next to Si on a site of N", "symbol": "Hf_Si–Si_N", "level": "(0/-1)", "lies_on": "site 2 of N's 2 kinds (3 Si at a mean 1.74 Å in the crystal)", "series": ["Capture at the levels of Hf_Si–Si_N in β-Si₃N₄", "Capture at the (0/-1) level of Hf_Si in β-Si₃N₄, alone and with a neighbouring defect", "Capture at the (0/-1) level of Si_N in β-Si₃N₄, alone and with a neighbouring defect"], "method": "Every value is calculated by DFT, and not measured, in our plane-wave PAW DFT code. Each is under its method's name: the screened hybrid HSE06; DD-r²SCAN, which is r²SCAN with a share of 1/ε∞ = 0.248 of unscreened exact exchange; the middle-range hybrid HISS; or plain r²SCAN, whose gap is too narrow. The cell has 168 sites, on r²SCAN's lattice, with one mean-value k-point and smooth cutoffs centred on 480 eV (HSE06 and HISS) and 510 eV (DD-r²SCAN and r²SCAN). Each charge's start came from a search of many sites, shapes and spins in r²SCAN and HSE06, on an earlier build. HSE06 relaxed those starts. To find two states that a downhill path joins, one charge's structure is then given the other charge and relaxed. Each method relaxed both states at those spins, and followed each along the line through the minima, with closed shells kept unpolarised. Lower electronic states were searched for at both minima's structures, and not at the other points. The points take a looser SCF tolerance than the default, which moved a test's energy by under 0.2 meV. Where the carrier leaves its orbital on the defect, the difference of the two curves is extended as a straight line. Levels have Kumagai and Oba's correction (Phys. Rev. B 89, 195205), and count from that method's own band edges. The ions beyond the cell are added, as a second vibration that a point charge displaces, to the relaxation energies, Huang–Rhys factors, light, barriers and cross-sections. Cross-sections follow Alkauskas, Yan and Van de Walle (Phys. Rev. B 90, 075202), on each method's anharmonic curves. All take HSE06's electron–phonon coupling with the bands within 26 meV of the edge, uncorrected for the cell's charge, and a point charge's Sommerfeld factor at HSE06's harmonic mean mass. That analysis is by our own code. There is no spin–orbit coupling, dispersion term, vibrational entropy or narrowing of the gap by vibrations.", "lab_check": {"result": "This kind missed most of the marks that were set before it was compared with measurements. Only its levels passed. The figures are HSE06's, mostly for Si, Ge and GaN, and no gate oxide or silicon nitride was checked.", "levels": "Passed in HSE06 and DD-r²SCAN, and missed in the other two. 55 of 57 were found, and missed by 0.13 eV on average (10% of the gap), and by up to 0.67. DD-r²SCAN's missed by 0.13, HISS's by 0.18 and r²SCAN's by 0.28. Differences within a host missed by 0.14 eV, which is 90% of their mean size, though those over 0.2 eV had the right sign in 93% of pairs. The only three in oxides (Ga₂O₃ and ZnO) were all about 0.4 eV too shallow (34 to 71% of their depth). HSE06's gaps of GaN and AlN are 8% too narrow, and the other hybrids' 5 to 16% too wide. Oxides' gaps may be further off.", "relaxation_energies": "Missed. 20 were too large by 0.17 eV on average (53% of the measured mean), as an offset and not a factor, and the other hybrids' were larger still. In GaN about 0.07 eV of that comes from how the measured ones are defined. Changes within a host were good to 28%, and those over 0.1 eV had the right sign in 96% of pairs. Ten phonon energies were 37% too low, largely as they leave out the ions beyond the cell.", "light": "Missed. All 16 energies were too low, by 0.45 eV on average (17%; DD-r²SCAN's missed by 12% and HISS's by 11%) and by up to 1.3 in ZnO, though changes over 0.2 eV within a host all had the right sign. Ten widths in GaN were within 11% on average, but their order was unreliable.", "cross_sections": "Missed badly. 30 of 44 got a value. The 16 that release under three times their relaxation energy were off by a median factor of 10, and by up to 10⁵. The other 14 were off by a median factor of about 6,000, and by up to 10¹⁰ or more, nearly all too low, as were all 7 at attractive centres.", "barriers": "Missed. The cross-sections' own had a value for only 11, which missed by 0.02 eV on average, or as much as their size. Of the 16 classical barriers on the curves, 8 were under 0.1 eV, and the rest were 0.12 to 2.3 eV. So a high barrier or a small cross-section here doesn't show that the real capture is slow."}, "known_error": "A random sample, of 69 levels of 25 defects, was repeated in HSE06 in a cell about twice as large, at one k-point. In gaps over 2 eV the levels moved by 0.3% of the gap on average, the relaxation energies by 1.5% of their mean and the barriers by 5% of theirs. In narrower gaps those were 1.3%, 7% and 27%, the last mostly in a few cases. Cross-sections typically moved under twofold, but at worst by over 10⁵ (in Ge). By the later, fuller set of those repeats, about one in nine distances between the minima, and one in seven Huang–Rhys factors, moved by 10% or more. Searching 26 crossings in all coordinates changed their barriers by about 20% of their mean, and lowered 5 by over 0.1 eV. In a small cell, VASP's HSE06 repeated 172 sums of the two relaxation energies to 0.3% of their mean in the wider gaps, and to 0.5% in the narrower. In one more it ended in another electronic state, and was 55% higher. A barrier that rests on an extended curve is rough. Searching 61 defects again, with three times the random moves, found a lower state at 7 of their 183 stable charges (4%).", "definitions": "Q is the mass-weighted distance along the straight line from the higher charge's minimum (x = 0) to the lower's (x = 1). A charge's relaxation energy is its energy at the other's structure above its own minimum. Its phonon energy is from the cell's curvature along Q about that minimum, and its Huang–Rhys factor counts the phonons in its relaxation. A barrier on the curves is the least classical energy at which the two states meet, with the carrier at its band's edge. Tunnelling or a crossing off the line can make a real activation energy far lower, and a repulsive centre's field adds to it. Marcus's is (released − λ)²/4λ, for the mean relaxation energy λ, where the two are within twofold. A capture is inverted if it releases more than the final charge's relaxation energy. Light's energies are vertical ones, between the level and that band's edge. They're given where they lie in the gap and both charges keep the carrier on the defect, and don't show that it glows. A width is at half height, for a Gaussian. It takes one vibration along the line for all those in the cell, and so is narrower than they would give wherever soft and stiff ones both take part. A cross-section is for direct capture by many phonons alone, into one final structure, and is the coefficient over √(3kT/m), with the density-of-states mass. It leaves out capture through excited or hydrogen-like states, other vibrations, Auger capture and light, so a real one can be far larger. The carrier is taken to be in its band, though many oxides trap holes by themselves. A host's atom between the sites, with an empty site beside it, has sometimes just swung aside by about 1 Å, with its bonds whole. A small v is a vacancy.", "notes_with_values_in_HSE06_unless_they_name_another_method": ["Some of these results are doubtful; see the notes after them."], "band_gap_eV": {"HSE06": 5.77, "DD-r²SCAN": 6.95, "HISS": 6.62, "r²SCAN": 4.99}, "level_above_valence_band_eV": {"HSE06": 3.37, "DD-r²SCAN": 4.02, "HISS": 3.96, "r²SCAN": 2.8}, "distance_between_the_minima_u½Å": {"HSE06": 1.18, "DD-r²SCAN": 1.18, "HISS": 1.2, "r²SCAN": 1.14}, "longest_move_of_an_atom_Å": {"HSE06": 0.12, "DD-r²SCAN": 0.13, "HISS": 0.13, "r²SCAN": 0.12}, "part_of_each_relaxation_energy_from_ions_beyond_the_cell_eV": 0.21, "states": [{"charge": 0, "net_spin_μB": 1, "structure_in_HSE06": "One Si lies between the sites, with 1 N at 2.03 Å and 2 Si at 2.34 to 2.35 Å. One Hf lies 0.38 Å from a 4-fold site of Si, with 4 N at 2.02 to 2.83 Å. A 3-fold site of N is empty, 1.78 Å from the Si and 1.39 Å from the Hf. Those two atoms are 2.68 Å apart.", "relaxation_energy_eV": {"HSE06": 0.58, "DD-r²SCAN": 0.61, "HISS": 0.62, "r²SCAN": 0.57}, "phonon_energy_meV": {"HSE06": 48, "DD-r²SCAN": 49, "HISS": 49, "r²SCAN": 49}, "Huang_Rhys_factor": {"HSE06": 9.4, "DD-r²SCAN": 9.7, "HISS": 10.0, "r²SCAN": 9.0}}, {"charge": -1, "net_spin_μB": 0, "structure_in_HSE06": "One Si lies between the sites, with 3 N at 2.15 to 2.76 Å, 2 Si at 2.33 to 2.41 Å and 1 Hf at 2.73 Å. One Hf lies 0.41 Å from a 4-fold site of Si, with 4 N at 2.03 to 2.86 Å and 1 Si at 2.60 Å. Those two atoms are 2.73 Å apart.", "relaxation_energy_eV": {"HSE06": 0.6, "DD-r²SCAN": 0.63, "HISS": 0.64, "r²SCAN": 0.58}, "phonon_energy_meV": {"HSE06": 49, "DD-r²SCAN": 50, "HISS": 50, "r²SCAN": 49}, "Huang_Rhys_factor": {"HSE06": 9.6, "DD-r²SCAN": 9.9, "HISS": 10.0, "r²SCAN": 9.2}}], "electron_capture": {"reaction": "Hf_Si–Si_N(0) + e⁻ → Hf_Si–Si_N(-1)", "centre": "neutral", "energy_released_eV": {"HSE06": 2.4, "DD-r²SCAN": 2.93, "HISS": 2.66, "r²SCAN": 2.19}, "Marcus's_barrier_eV": {"HSE06": 1.38, "DD-r²SCAN": 2.18, "HISS": 1.64, "r²SCAN": 1.12}, "emitted_light_eV": {"HSE06": 1.8, "DD-r²SCAN": 2.31, "HISS": 2.02, "r²SCAN": 1.6}, "its_width_at_0_K_eV": {"HSE06": 0.51, "DD-r²SCAN": 0.52, "HISS": 0.52, "r²SCAN": 0.5}, "absorbed_light_that_frees_the_carrier_eV": {"HSE06": 2.98, "DD-r²SCAN": 3.54, "HISS": 3.28, "r²SCAN": 2.76}, "doubts_on_the_cross_section": "In HSE06 the capture releases over three times its relaxation energy, where one vibration gives far too little, and other routes usually take over.", "direct_multiphonon_cross_section_at_300_K_cm²": {"HSE06": 4.2e-22, "DD-r²SCAN": "under 1e-24", "HISS": 2.5e-23, "r²SCAN": 6.3e-21}, "in_HSE06": {"coupling_eV_per_u½Å": 0.044, "coupling_taken_at": "Hf_Si–Si_N(-1)", "Sommerfeld_factor_at_300_K": 1.0, "coefficient_at_300_K_cm³_per_s": 5.9e-15, "cross_section_cm²": {"150 K": 2.4e-22, "450 K": 1.3e-21}, "its_activation_energy_near_300_K_eV": 0.05}}, "hole_capture": {"reaction": "Hf_Si–Si_N(-1) + h⁺ → Hf_Si–Si_N(0)", "centre": "attractive", "energy_released_eV": {"HSE06": 3.37, "DD-r²SCAN": 4.02, "HISS": 3.96, "r²SCAN": 2.8}, "barrier_on_the_curves_eV": {"HSE06": "over 2.5", "DD-r²SCAN": "over 2.5", "HISS": "over 2.5", "r²SCAN": "over 2.5"}, "Marcus's_barrier_eV": {"HSE06": "over 2.5", "DD-r²SCAN": "over 2.5", "HISS": "over 2.5", "r²SCAN": 2.15}, "emitted_light_eV": {"HSE06": 2.79, "DD-r²SCAN": 3.41, "HISS": 3.34, "r²SCAN": 2.23}, "its_width_at_0_K_eV": {"HSE06": 0.5, "DD-r²SCAN": 0.5, "HISS": 0.51, "r²SCAN": 0.49}, "absorbed_light_that_frees_the_carrier_eV": {"HSE06": 3.97, "DD-r²SCAN": 4.64, "HISS": 4.6, "r²SCAN": 3.39}, "doubts_on_the_cross_section": "In HSE06 the capture releases over three times its relaxation energy, where one vibration gives far too little, and other routes usually take over. An attractive centre often captures much faster through its hydrogen-like states.", "direct_multiphonon_cross_section_at_300_K_cm²": {"HSE06": "under 1e-24", "DD-r²SCAN": "under 1e-24", "HISS": "under 1e-24", "r²SCAN": 1.3e-24}, "in_HSE06": {"coupling_eV_per_u½Å": 0.024, "coupling_taken_at": "Hf_Si–Si_N(0)", "Sommerfeld_factor_at_300_K": 21.0}}, "agreement_between_methods": {"the_level_lies": {"in the gap's upper half": "HSE06, DD-r²SCAN, HISS and r²SCAN"}, "the_lower_barrier_on_the_curves_is": {"the electron's": "HSE06, DD-r²SCAN, HISS and r²SCAN"}, "the_electron's_capture_is": {"inverted": "HSE06, DD-r²SCAN, HISS and r²SCAN"}, "the_hole's_capture_is": {"inverted": "HSE06, DD-r²SCAN, HISS and r²SCAN"}, "range_of_λ_among_the_hybrids_as_percent_of_its_mean": 7}, "atoms_in_HSE06": {"orbital_that_takes_the_carrier": "By Löwdin's projections at x = 0.5 and one k-point, which can make like atoms differ, it has 46% on Si1 (mostly p), 21% on Hf1 (mostly d) and 7% on Si2 (mostly p), and 1% on the half of the atoms that is furthest from the defect.", "bonds_and_near_distances_that_change_most_Å_from_0_to_-1": ["N2–Si1 2.025 → 2.152", "Si2–Si1 2.340 → 2.412", "N5–Hf1 2.828 → 2.864", "N4–Hf1 2.066 → 2.097", "N3–Hf1 2.043 → 2.071", "N6–Si2 1.749 → 1.776"], "columns": "atom | place at x = 0, in Å from the defect's middle | move to x = 1, in Å | moments at x = 0 and 1, in μB | Bader charges likewise", "nearest_atoms": ["Si1 | 1.13 -0.44 0.79 | 0.10 0.06 0.04 | 0.35 0.00 | 0.51 0.17", "Hf1 | -0.60 0.54 -1.01 | 0.02 -0.03 0.01 | 0.22 0.00 | 2.20 2.12", "Si2 | -0.45 -1.97 -0.02 | -0.01 0.08 0.01 | 0.08 0.00 | 1.94 1.82", "Si3 | -0.49 0.93 1.81 | 0.03 -0.03 -0.02 | 0.03 0.00 | 2.04 1.94", "N1 | -0.47 -0.27 -2.85 | 0.01 0.00 -0.01 | 0.00 0.00 | -2.21 -2.23", "N3 | -2.06 1.97 -1.19 | 0.01 0.00 0.01 | 0.01 0.00 | -2.22 -2.25", "N4 | 0.91 1.95 -1.19 | -0.01 0.04 -0.01 | 0.02 0.00 | -2.23 -2.26", "N5 | -3.22 -0.51 -1.22 | -0.03 0.00 -0.01 | 0.01 0.00 | -2.38 -2.39", "N6 | 0.45 -2.60 -1.38 | -0.01 0.00 0.01 | 0.01 0.00 | -2.41 -2.41"]}, "curves_in_HSE06": {"columns": "x | Q in u½Å | the cell's energy in eV above its own minimum, of Hf_Si–Si_N(0) | of Hf_Si–Si_N(-1). Brackets mark a point that the curve leaves out, as one charge's electrons are changing their state there or before it, and a dash one that wasn't obtained.", "points": ["-2.58 | -3.04 | 2.597 | 4.901", "-1.90 | -2.23 | 1.401 | 3.250", "-1.25 | -1.47 | 0.603 | 1.968", "-0.61 | -0.72 | 0.142 | 1.010", "0.00 | 0.00 | 0.000 | 0.392", "0.25 | 0.29 | 0.024 | 0.220", "0.50 | 0.59 | 0.095 | 0.098", "0.75 | 0.88 | 0.213 | 0.024", "1.00 | 1.18 | 0.376 | 0.000", "1.60 | 1.88 | 0.952 | 0.140", "2.24 | 2.63 | 1.847 | 0.600", "2.89 | 3.40 | 3.050 | 1.401", "3.57 | 4.20 | 4.616 | 2.601"]}, "host_crystal": {"primitive_cell_Å": ["0.0000 0.0000 -2.9061", "3.8027 -6.5865 0.0000", "-7.6055 0.0000 0.0000"], "supercell_matrix": [[0, 2, 1], [0, 1, -1], [-4, -1, 0]], "nearest_image_Å": 13.2, "means_over_directions_in_r²SCAN": {"optical_permittivity": 4.02, "static_permittivity": 7.75, "mean_longitudinal_optical_phonon_meV": 130}, "masses_of_one_band_and_valley_in_HSE06": {"electron": {"density_of_states": 0.71, "harmonic_mean": 0.47}, "hole": {"density_of_states": 1.0, "harmonic_mean": 0.96}}}, "notes_on_the_results": {"notes_with_values_in_HSE06_unless_they_name_another_method": ["In the search for starts this pair at -1 lay above its separated parts at every Fermi level, so there it isn't bound, and would last only while they can't move."]}, "run_times": ["HSE06 relaxation and search for lower electronic states in our DFT code, 3 runs (168 atoms): 19 to 25 s each on one H100.", "HSE06 in our DFT code: both charges' relaxations, the points of both curves, and the searches for lower electronic states (168 atoms): 184 s on one H100.", "HSE06 relaxation of the perfect supercell, and band edges in the primitive cell, in our DFT code (168 atoms): 27 s on one H200.", "HSE06 electron–phonon couplings with the band edges in our DFT code (168 atoms): 110 s on one H100.", "DD-r²SCAN in our DFT code: both charges' relaxations, the points of both curves, and the searches for lower electronic states (168 atoms): 174 s on one H100.", "DD-r²SCAN relaxation of the perfect supercell, and band edges in the primitive cell, in our DFT code (168 atoms): 17 s on one H200.", "HISS in our DFT code: both charges' relaxations, the points of both curves, and the searches for lower electronic states (168 atoms): 256 s on one H100.", "HISS relaxation of the perfect supercell, and band edges in the primitive cell, in our DFT code (168 atoms): 37 s on one H200.", "r²SCAN in our DFT code: both charges' relaxations, the points of both curves, and the searches for lower electronic states (168 atoms): 687 s on 32 vCPUs (AMD EPYC 9755).", "r²SCAN relaxation of the perfect supercell, and band edges in the primitive cell, in our DFT code (168 atoms): 12 s on 32 vCPUs (AMD EPYC)."]}